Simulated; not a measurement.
{"reaction": "Fe(hfac)3 + H2O → Fe(OH)(hfac)2 + Hhfac", "what": "Exchange of hfac in tris(hexafluoroacetylacetonato)iron with H2O, in the gas", "ligands": {"hfac": "hexafluoroacetylacetonato", "OH": "hydroxo"}, "about": "Each species is calculated as one uncharged molecule in vacuum, in its lowest form found, whatever its form in a real solid, liquid or vapour. Molecules are chosen to fill series, and some have never been made.", "series": ["Exchange of hfac in M(hfac)3 with H2O, in the gas", "Exchange of X in FeX3 with H2O, in the gas"], "method": {"program": "The DFT code, in Gaussian basis sets, with all electrons and scalar relativity (X2C).", "structures": "Shapes, conformers and spins were searched with the learned potential OrbMol-v2. The lowest few of each spin were then relaxed in PBE0-D3(BJ), which also gave the harmonic vibrations. That used x2c-TZVPPall on C and H, and the energies' basis on other atoms.", "energies": "Single points on those structures, each with a search for lower electronic states, in x2c-TZVPPall (quadruple zeta from K on) with added diffuse functions, and with no counterpoise correction. Open shells are unrestricted, and so is a singlet where that lowers it. Each species has the spin that is lowest in ωB97M-V, which is the main method. ωB97M(2) is a double hybrid. Its second-order term can fail badly for a partly filled d shell, above all in the first row.", "thermal_terms": "An ideal gas at 1 bar, of rigid rotors with PBE0-D3(BJ)'s unscaled harmonic vibrations. The entropy of modes under about 100 cm⁻¹ is damped by Grimme's formula. Only one conformer counts, so entropies and free energies of floppy molecules are rough. All the methods share these terms, and the spin–orbit shift.", "charges_and_bond_orders": "Intrinsic charges and spin populations come from the DFT code's own form of intrinsic atomic orbitals, and bond orders are Wiberg–Mayer indices in similar orbitals.", "spin_orbit_coupling": "Only degenerate radicals' first-order lowering is counted, from their PBE0 orbitals, or for a free atom from the DFT code's built-in PBE atom."}, "check_against_measurements": "This reaction counts as unchecked, as the check had too few cases like it. On 30 measured exchange enthalpies (nearly all the mean, per ligand, of replacing all of a centre's halides, methyls or hydrides with HF or water), ωB97M-V is off by a mean of 5 kJ/mol (11%), and passes the marks that were set beforehand.", "check_of_the_search": "Of 139 random reactions that were searched again, with 2.5 times the effort and other random starts, 0 of 263 species and 2 of 32 saddles came out over 4 kJ/mol lower. The largest fall in a barrier was 41 kJ/mol (13%). The reaction enthalpies moved by a mean of 0.1 kJ/mol (0.04%). That leaves out 1 whose repeat hadn't ended.", "doubts": ["Some of these results are doubtful; see the notes after them."], "products_less_reactants": {"enthalpy_at_298_K_kJ_per_mol": {"ωB97M-V": 76.1, "PBE0-D3(BJ)": 69.4, "r²SCAN-D4": 73.7, "ωB97M(2)": 75.9}, "agreement": "The 4 values agree on its sign. They span 7 kJ/mol, or 9% of ωB97M-V's.", "its_parts_kJ_per_mol": {"ωB97M-V electronic energy": 79.2, "spin–orbit shift": 0.0, "PBE0-D3(BJ) zero-point energy": 2.1, "heating to 298 K": -5.1}, "PBE0-D3(BJ)_entropy_at_298_K_J_per_mol_K": 69, "ωB97M-V_Gibbs_energy_at_1_bar_kJ_per_mol": {"298 K": 56, "500 K": 39, "700 K": 23}, "D3(BJ)_dispersion's_part_of_PBE0's_value_kJ_per_mol": 15.1}, "barrier": {"path": "One step, in the reactant's spin, in which one molecule of the co-reactant binds to the centre, and passes a hydrogen to the leaving ligand's donor atom. No other mechanism was searched, and one may be faster. Any complex of the two reactants isn't calculated here. Where a Lewis acid meets a base such as NH3 or H2O, the barrier from their complex can be higher by 100 kJ/mol or more.", "search": "It's the lowest found in 32 tries with the learned potential OrbMol-v2, refined in PBE0-D3(BJ). Only the potential's own saddle, which lies close by, was followed downhill to both sides.", "check_against_measurements": "This kind of step is unchecked, as the check had no such case. A check on 9 measured activation energies (of β-hydride elimination from alkyls of B, Al and Ga, and of the decay of SiH4, Si2H6 and GeH4) missed its marks, as only 5 gave a saddle in PBE0. With ωB97M-V added for such saddles, 9 of the same cases give one, and ωB97M-V is off by a mean of 10 kJ/mol (6.3%), and most on Si2H6, whose saddle lies under its products. Its changes between like molecules are 83% off, and too few are clear for a verdict.", "notes": ["In enthalpy the saddle lies below the separate products, so parting those takes more than this barrier."], "from_the_separate_reactants_to_the_saddle_without_tunnelling": {"enthalpy_at_298_K_kJ_per_mol": {"ωB97M-V": 68.4, "PBE0-D3(BJ)": 67.5, "r²SCAN-D4": 63.8, "ωB97M(2)": 71.6}, "agreement": "The 4 values agree on its sign. They span 8 kJ/mol, or 11% of ωB97M-V's.", "its_parts_kJ_per_mol": {"ωB97M-V electronic energy": 78.6, "spin–orbit shift": 0.0, "PBE0-D3(BJ) zero-point energy": -5.7, "heating to 298 K": -4.5}, "PBE0-D3(BJ)_entropy_at_298_K_J_per_mol_K": -145, "ωB97M-V_Gibbs_energy_at_1_bar_kJ_per_mol": {"298 K": 112, "500 K": 142, "700 K": 173}, "D3(BJ)_dispersion's_part_of_PBE0's_value_kJ_per_mol": -8.7}, "saddle_in_PBE0-D3(BJ)": {"imaginary_wavenumber_cm⁻¹": 842, "breaking": [{"bond": "O–H", "length_Å": 1.287, "order": 0.34}, {"bond": "Fe–O", "length_Å": 2.357, "order": 0.12}], "forming": [{"bond": "O–H", "length_Å": 1.147, "order": 0.46}, {"bond": "Fe–O", "length_Å": 1.908, "order": 0.47}], "moving_hydrogen's_intrinsic_charge_e": 0.39, "centre's_intrinsic_charge_e": 1.84, "atoms_Å": "Fe 0.000 0.000 0.000; F 2.323 0.654 4.052; C 1.642 -0.483 3.944; F 2.323 -1.439 4.571; F 0.472 -0.333 4.558; C 1.413 -0.813 2.460; O 0.744 0.057 1.851; C 1.956 -1.974 1.928; C 1.827 -2.240 0.571; C 2.593 -3.430 -0.030; F 3.696 -2.971 -0.629; F 2.964 -4.303 0.905; F 1.861 -4.063 -0.931; O 1.186 -1.567 -0.271; H 2.520 -2.642 2.556; F -0.781 -4.057 0.724; C -1.778 -3.694 -0.095; F -1.241 -3.406 -1.281; F -2.580 -4.743 -0.249; C -2.501 -2.481 0.471; O -1.691 -1.488 0.694; C -3.829 -2.528 0.708; C -4.548 -1.430 1.312; C -6.057 -1.701 1.537; F -6.656 -1.981 0.373; F -6.665 -0.663 2.082; F -6.224 -2.760 2.341; O -4.087 -0.367 1.655; H -4.363 -3.435 0.470; F -0.334 0.325 -5.297; C -0.829 -0.267 -4.211; F -2.139 -0.044 -4.174; F -0.624 -1.575 -4.318; C -0.176 0.257 -2.919; O -0.615 -0.280 -1.881; C 0.802 1.250 -3.002; C 1.378 1.766 -1.856; C 2.420 2.887 -1.973; F 1.994 3.968 -1.326; F 3.568 2.494 -1.427; F 2.655 3.224 -3.239; O 1.148 1.427 -0.663; H 1.093 1.633 -3.965; O -1.635 0.801 0.570; H -2.039 -0.400 0.796; H -1.702 1.354 1.351"}}, "repeat_with_ωB97M-V's_structures": {"reaction": {"enthalpy_at_298_K_kJ_per_mol": {"ωB97M-V": 80.1, "PBE0-D3(BJ)": 68.6, "r²SCAN-D4": 78.8, "ωB97M(2)": 81.4}, "change_from_the_first_kJ_per_mol": {"ωB97M-V electronic energy": 0.5, "zero-point energy": 3.3}}, "barrier": {"enthalpy_at_298_K_kJ_per_mol": {"ωB97M-V": 70.4, "PBE0-D3(BJ)": 67.0, "r²SCAN-D4": 66.8, "ωB97M(2)": 74.6}, "change_from_the_first_kJ_per_mol": {"ωB97M-V electronic energy": -0.6, "zero-point energy": 2.9}}}, "rates": {"method": "Transition-state theory for this one path, with no tunnelling or recrossing, for a free precursor molecule in 100 Pa of the co-reactant. It's capped where the step or its reverse would outrun the collisions of hard spheres 5 Å across. Where the two bind by over about 90 kJ/mol, most of the precursor can be held as their complex, and reacts more slowly than this. It's the forward rate alone, in the high-pressure limit, so a small molecule at a reactor's pressure can be far slower, and a surface far faster. The rates aren't checked against measurements, and an error of 10 kJ/mol changes one 8-fold at 300 °C. The methods share their entropies, whose error can be tenfold too, and isn't in the spread.", "200 °C": {"log10_of_the_rate_per_s": {"ωB97M-V": -5.3, "PBE0-D3(BJ)": -5.2, "r²SCAN-D4": -4.8, "ωB97M(2)": -5.6}, "spread_across_methods_in_powers_of_ten": 0.9, "in_ωB97M-V": {"set_by": "the saddle", "ΔH_kJ_per_mol": 69, "log10_of_the_prefactor_of_exp(−ΔH/RT)_per_s": 2.3}}, "300 °C": {"log10_of_the_rate_per_s": {"ωB97M-V": -3.9, "PBE0-D3(BJ)": -3.8, "r²SCAN-D4": -3.5, "ωB97M(2)": -4.2}, "spread_across_methods_in_powers_of_ten": 0.7, "in_ωB97M-V": {"set_by": "the saddle", "ΔH_kJ_per_mol": 70, "log10_of_the_prefactor_of_exp(−ΔH/RT)_per_s": 2.4}}, "400 °C": {"log10_of_the_rate_per_s": {"ωB97M-V": -3.0, "PBE0-D3(BJ)": -2.9, "r²SCAN-D4": -2.6, "ωB97M(2)": -3.2}, "spread_across_methods_in_powers_of_ten": 0.6, "in_ωB97M-V": {"set_by": "the saddle", "ΔH_kJ_per_mol": 71, "log10_of_the_prefactor_of_exp(−ΔH/RT)_per_s": 2.5}}}, "species": [{"species": "Fe(hfac)3", "name": "tris(hexafluoroacetylacetonato)iron", "formula": "C15H3F18FeO6", "spin": "sextet", "⟨S²⟩_in_ωB97M-V": 8.756, "spins_tried": ["doublet", "quartet", "sextet"], "electronic_energies_of_other_low_spins_over_this_one_kJ_per_mol": {"doublet": {"ωB97M-V": 36.7, "PBE0-D3(BJ)": 66.2, "r²SCAN-D4": 10.6, "ωB97M(2)": -22.9}, "quartet": {"ωB97M-V": 66.6, "PBE0-D3(BJ)": 80.8, "r²SCAN-D4": 52.3, "ωB97M(2)": 41.8}}, "starts_relaxed": {"by the learned potential": 102, "by DFT, until clearly higher": 6}, "in_PBE0-D3(BJ)": {"bonds_to_the_centre": [{"ligand": "hfac", "count": 3, "binds": "by 2 of its 2 possible donor atoms", "distances_Å": {"Fe–O": [2.014, 2.016]}, "sum_of_those_bonds'_orders": 0.61, "ligand's_intrinsic_charge_e": -0.62}], "angles_degrees": {"O–Fe–O": [86, 90, 91, 93, 175]}, "centre's_charge_e": {"intrinsic": 1.85, "Bader": 2.0}, "centre's_intrinsic_spin_population": 4.28, "dipole_moment_D": 0.02, "highest_filled_level_eV": -8.3, "orbital_gap_eV": 3.74, "zero_point_energy_kJ_per_mol": 534.0, "entropy_at_298_K_J_per_mol_K": 977, "strongest_harmonic_infrared_bands_[cm⁻¹,km/mol]": [[1208, 1166], [1244, 1611], [1278, 1534], [1599, 492], [1694, 1503]], "atoms_Å": "Fe 0.000 0.000 0.000; F 3.294 -3.101 -1.176; C 3.762 -2.071 -0.477; F 4.709 -2.521 0.344; F 4.322 -1.208 -1.323; C 2.613 -1.385 0.279; O 1.710 -0.952 -0.475; C 2.668 -1.301 1.665; C 1.654 -0.671 2.376; C 1.748 -0.596 3.909; F 0.693 -1.200 4.453; F 2.848 -1.182 4.377; F 1.754 0.674 4.301; O 0.622 -0.132 1.914; H 3.507 -1.722 2.192; F -1.674 -4.173 1.234; C -2.497 -3.502 0.430; F -2.360 -3.977 -0.804; F -3.746 -3.734 0.829; C -2.144 -2.006 0.459; O -0.969 -1.765 0.094; C -3.105 -1.090 0.867; C -2.816 0.269 0.904; C -3.910 1.257 1.342; F -5.052 0.643 1.648; F -4.155 2.121 0.359; F -3.506 1.938 2.410; O -1.733 0.826 0.610; H -4.085 -1.435 1.152; F -0.511 1.907 -4.975; C -0.762 0.883 -4.161; F -2.079 0.695 -4.124; F -0.195 -0.205 -4.675; C -0.232 1.127 -2.738; O -0.463 0.178 -1.951; C 0.422 2.319 -2.453; C 0.906 2.572 -1.175; C 1.632 3.898 -0.897; F 0.992 4.575 0.052; F 2.871 3.652 -0.475; F 1.708 4.669 -1.980; O 0.829 1.827 -0.171; H 0.555 3.053 -3.229"}}, {"species": "H2O", "name": "water", "formula": "H2O", "smiles": "O", "spin": "singlet"}, {"species": "Fe(OH)(hfac)2", "name": "bis(hexafluoroacetylacetonato)(hydroxo)iron", "formula": "C10H3F12FeO5", "spin": "sextet", "⟨S²⟩_in_ωB97M-V": 8.759, "spins_tried": ["doublet", "quartet", "sextet"], "electronic_energies_of_other_low_spins_over_this_one_kJ_per_mol": {"quartet": {"ωB97M-V": 59.2, "PBE0-D3(BJ)": 63.7, "r²SCAN-D4": 42.6, "ωB97M(2)": 30.7}}, "starts_relaxed": {"by the learned potential": 74, "by DFT, until clearly higher": 7}, "in_PBE0-D3(BJ)": {"bonds_to_the_centre": [{"ligand": "OH", "count": 1, "distances_Å": {"Fe–O": 1.788}, "bond_order": 0.79, "relaxed_force_constant_N_per_m": 346, "ligand's_intrinsic_charge_e": -0.53}, {"ligand": "hfac", "count": 2, "binds": "by 2 of its 2 possible donor atoms", "distances_Å": {"Fe–O": [1.985, 1.999]}, "sum_of_those_bonds'_orders": 0.61, "ligand's_intrinsic_charge_e": -0.63}], "angles_degrees": {"O–Fe–O": [85, 86, 101, 102, 111, 115, 134, 156]}, "centre's_charge_e": {"intrinsic": 1.79, "Bader": 1.92}, "centre's_intrinsic_spin_population": 4.19, "dipole_moment_D": 1.11, "highest_filled_level_eV": -8.28, "orbital_gap_eV": 4.47, "zero_point_energy_kJ_per_mol": 387.8, "entropy_at_298_K_J_per_mol_K": 788, "strongest_harmonic_infrared_bands_[cm⁻¹,km/mol]": [[1210, 948], [1243, 1088], [1278, 1014], [1530, 465], [1698, 944]], "atoms_Å": "Fe 0.000 0.000 0.000; O -0.106 -0.056 1.784; H -0.720 -0.602 2.276; F 4.551 2.700 -0.631; C 3.235 2.803 -0.446; F 2.742 3.582 -1.407; F 3.025 3.395 0.725; C 2.536 1.434 -0.479; O 1.306 1.491 -0.263; C 3.286 0.294 -0.757; C 2.659 -0.939 -0.847; C 3.487 -2.179 -1.219; F 3.036 -2.697 -2.360; F 4.779 -1.894 -1.377; F 3.379 -3.101 -0.267; O 1.441 -1.189 -0.671; H 4.345 0.375 -0.931; F -2.293 -3.575 -2.016; C -3.050 -2.787 -1.259; F -4.250 -2.690 -1.829; F -3.202 -3.365 -0.069; C -2.375 -1.416 -1.088; O -1.245 -1.476 -0.554; C -3.038 -0.273 -1.519; C -2.434 0.969 -1.375; C -3.167 2.225 -1.874; F -3.348 3.075 -0.867; F -4.359 1.938 -2.395; F -2.440 2.830 -2.810; O -1.312 1.212 -0.870; H -4.012 -0.350 -1.972"}}, {"species": "Hhfac", "name": "hexafluoroacetylacetone (enol)", "formula": "C5H2F6O2", "smiles": "O=C(/C=C(\\O)C(F)(F)F)C(F)(F)F", "spin": "singlet"}], "notes_on_the_results": {"doubts": ["The methods disagree on the spin of Fe(hfac)3: the doublet is lower in ωB97M(2). Every value is for the sextet."]}, "run_times": ["search over shapes, conformers and spins, with the learned potential OrbMol-v2, 4 runs (3 to 43 atoms): 13 to 786 s each on 4 vCPUs (AMD EPYC, Intel Xeon).", "PBE0-D3(BJ) relaxations and vibrations, in the DFT code (43 atoms): 14,332 s on 32 vCPUs (AMD EPYC).", "single points in four functionals, with PBE0's charges and bond orders, in the DFT code, 7 runs (43 to 46 atoms): 1,091 to 3,058 s each on 32 vCPUs (AMD EPYC, Intel Xeon).", "PBE0-D3(BJ) relaxations and vibrations, in the DFT code (3 atoms): 7 s on 4 vCPUs (AMD EPYC).", "single points in four functionals, with PBE0's charges and bond orders, in the DFT code, 2 runs (3 atoms): 9 to 13 s each on 4 vCPUs (AMD EPYC).", "PBE0-D3(BJ) relaxations and vibrations, in the DFT code (31 atoms): 22,107 s on 16 vCPUs (AMD EPYC).", "single points in four functionals, with PBE0's charges and bond orders, in the DFT code, 3 runs (31 atoms): 632 to 1,151 s each on 16 vCPUs (AMD EPYC).", "PBE0-D3(BJ) relaxations and vibrations, in the DFT code (15 atoms): 81 s on 8 vCPUs (AMD EPYC).", "single points in four functionals, with PBE0's charges and bond orders, in the DFT code, 2 runs (15 atoms): 58 to 77 s each on 8 vCPUs (AMD EPYC).", "search for the saddle point, with the learned potential OrbMol-v2 (46 atoms): 1,409 s on 4 vCPUs (Intel Xeon).", "PBE0-D3(BJ) saddle search and vibrations, in the DFT code (46 atoms): 902 s on 32 vCPUs (AMD EPYC).", "ωB97M-V relaxation and vibrations, in the DFT code, 2 runs (31 to 43 atoms): 1,579 to 4,285 s each on 32 vCPUs (AMD EPYC, Intel Xeon).", "ωB97M-V relaxation and vibrations, in the DFT code (3 atoms): 12 s on 4 vCPUs (AMD EPYC).", "ωB97M-V relaxation and vibrations, in the DFT code (15 atoms): 109 s on 16 vCPUs (AMD EPYC).", "ωB97M-V saddle search, relaxations and vibrations, in the DFT code (46 atoms): 306 s on one H100."]}